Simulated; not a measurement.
{"step": "Ti(CH3)Cp2* → Ti(CH3)(Cp)* + (Cp)*", "abbreviations": {"Cp": "cyclopentadienyl, C5H5"}, "face": "TiSi(210)", "about": "Part of a network of reactions for the thermal atomic layer deposition of TiSi on itself. The slab was cut from the crystal at rev-vdW-DF2's lattice (a = 6.520, b = 3.632, c = 4.994 Å), and is 8.2 Å thick, with its lowest 56% of atoms held and Si outermost. In rev-vdW-DF2 it had the lowest surface energy of 38 endings of 9 low-index faces that aren't polar, each in its smallest cell, at chemical potentials midway between those of the film's equilibria with its two neighbouring solids. In rev-vdW-DF2's tests of this slab with Cl, CO and an adatom, a finer k-mesh than the energies' moved an energy of adsorption by up to 0.005 eV (0.3%), a wider cell (where the site was the same) by 0.006 eV (0.4%), and more held layers by 0.03 eV (1.6%), where the percentages are of those energies' mean size.", "method": "Plane-wave PAW DFT in our DFT code. rev-vdW-DF2 made the structures and vibrations, from starts that learned potentials proposed, and r²SCAN+rVV10, optB88-vdW and RPBE are single points on those structures. optB88-vdW is close kin to rev-vdW-DF2, so their agreement shows little, and RPBE has no dispersion, so it binds large fragments too weakly. A star marks what is adsorbed. Each fragment is alone in its cell on a clean face, where a film that grows is crowded and rough. Energies are electronic, with no zero-point energy unless they say so. The slab is Ti64Si64, with its lowest 72 atoms held, in a cell of 1.95 nm² by 25 Å, with a dipole correction. Its k-mesh is 2×2 shifted for structures and 2×2 shifted for energies, which are extrapolated from a Gaussian smearing of 0.2 eV. Each energy had a search for lower electronic states. rev-vdW-DF2's also tested for a magnet, and the other methods have spin only where it found one. Wavenumbers are with the slab held still, so by the reduced mass the stretch of a bond to one of its atoms is too low, by up to about half where that atom is much the lighter. Reactants and products are each at their lowest found, and apart, from runs that aren't among those timed here. Atoms count as bonded within 1.22 times the sum of their covalent radii plus 0.1 Å, and hollows of different stacking aren't told apart.", "search": "The learned potential PET-MAD began 32 scans, and refined the lowest, which it also tried at 24 other places. Another learned potential climbed from 32 copies of the lowest tops. DFT tried 3 of the lowest paths, and a lower one may exist. Moves between sites and conformers are taken to be faster than the step. One calculator jumped between all these structures, which is the likely cause of any warning on its trajectory's energy.", "known_errors": ["Against 15 barriers of small molecules on Ru, Rh, Ir and NiAl, derived from measurements (three are those of functionals that match molecular beams, one of them RPBE), the mean absolute error was 0.41 eV (46% of the mean size) in rev-vdW-DF2, 0.50 (55%) in r²SCAN+rVV10, 0.35 (39%) in optB88-vdW and 0.16 (18%) in RPBE. On average rev-vdW-DF2 put the 7 from the gas 0.56 eV (77%) too low, the 5 splittings on the surface 0.29 eV (31%) too low and the 3 recombinations 0.28 eV (22%) too high. In rev-vdW-DF2, 29 differences between them of over 0.2 eV (0.87 on average) were 58% off, and 86% had the right sign. So rev-vdW-DF2 missed our pass mark (0.2 eV and 25%, with differences under 50% off and 85% right in sign). RPBE met it. Trends between faces are barely tested. No measured case had a halogen, a precursor or a large ligand, or was on Mo or a silicide.", "In all 26 whole reactions that were checked against tabulated enthalpies (of metal halides, carbonyls and RuO₄), all four methods put the way from the gaseous precursor to the film too far uphill, by a mean 1.6 to 1.9 eV a molecule (47% to 57% of the mean size). Their spread doesn't show this error, and how it's shared among the steps is unknown.", "A random 162 steps were searched again on PET-MAD alone, about three times as hard and from another seed. In rev-vdW-DF2 its top was over 0.1 eV lower (about 14% of a typical barrier) in 24, and that much higher in 11. Only 10 of the lower ones were converged saddles that lead to the products, and those were at most 0.5 eV lower.", "As a test of the program alone, VASP made r²SCAN+rVV10 single points on the same structures for 1099 steps of smaller fragments without spin. Its barriers differed from our DFT code's by a mean 0.004 eV (0.6% of their mean size), and by at most 0.03."], "outcome": "The top is a saddle that was converged on DFT's forces, with a negative curvature along its mode. DFT relaxations from its two sides gave the structures before and after it. Those could stop at 0.05 eV/Å, so either may be a shelf and no true minimum.", "reaction_energy_eV": {"rev-vdW-DF2": -0.89, "r²SCAN+rVV10": -0.8, "optB88-vdW": -0.8, "RPBE": -0.78, "range": "0.11 eV, 13% of their mean size (0.09 eV without RPBE)", "signs": "agree"}, "in_rev-vdW-DF2": {"apart": {"Ti(CH3)Cp2*": "Ti to 1 Si; C to 1 Ti; H to 1 Ti", "Ti(CH3)(Cp)*": "Ti to 2 Si and 3 Ti; C to 1 Ti (×2); H to 1 Ti", "(Cp)*": "C to 1 Ti (×5)"}, "along_the_path": {"before": {"eV_against_the_top_on_the_structures_mesh": -0.07, "parting_Ti1–C18_Å": 2.6, "bonded": "Ti to 2 Si and 3 Ti; C to 1 Ti (×4); H to 1 Ti (×2)"}, "top": {"eV_against_the_top_on_the_structures_mesh": 0.0, "parting_Ti1–C18_Å": 3.08, "bonded": "Ti to 2 Si and 3 Ti; C to 1 Ti (×4); H to 1 Ti"}, "after": {"eV_against_the_top_on_the_structures_mesh": -0.11, "parting_Ti1–C18_Å": 3.75, "bonded": "Ti to 2 Si and 3 Ti; C to 1 Ti (×5); H to 1 Ti"}}, "at_the_top": {"bonds_to_the_slab_Å": {"Ti1–Si(s)": [2.47, 2.67], "Ti1–Ti(s)": [3.07, 3.13, 3.37], "C2–Ti(s)": [2.33], "H5–Ti(s)": [2.03], "C12–Ti(s)": [2.61], "C18–Ti(s)": [2.55], "C20–Ti(s)": [2.58]}, "own_bonds_Å": {"Ti1–C2": 2.29, "Ti1–C6": 2.4, "Ti1–C8": 2.4, "C6–C8": 1.42, "Ti1–C10": 2.36, "C8–C10": 1.41, "Ti1–C12": 2.31, "C10–C12": 1.44, "Ti1–C14": 2.37, "C6–C14": 1.42, "C12–C14": 1.43, "C16–C18": 1.44, "C18–C20": 1.45, "C20–C22": 1.41, "C16–C24": 1.41, "C22–C24": 1.42}, "bader_charge_e": -0.35, "bader_charges_e": {"Ti1": 1.37, "C2": -0.55, "C6": -0.14, "C8": -0.11, "C10": -0.15, "C12": -0.27, "C14": -0.13, "C16": -0.14, "C18": -0.19, "C20": -0.19, "C22": -0.05, "C24": -0.07}, "work_function_eV": {"clean": 4.58, "with_it": 4.07}, "d_band_centre_of_the_bonded_atoms_when_clean_eV": 1.02, "largest_move_of_a_slab_atom_Å": 0.29, "wavenumbers_cm-1": "110i 67 69 76 99 106 129 138 153 180 196 197 222 279 295 309 333 368 389 480 540 574 577 587 595 667 704 733 778 786 794 808 811 824 836 845 870 896 934 947 968 992 1018 1037 1038 1050 1053 1100 1110 1199 1222 1251 1298 1310 1330 1351 1361 1393 1408 1415 1421 1423 2652 2812 2912 2937 3002 3009 3088 3121 3125 3132 3136 3145 3155", "structure_Å": "Ti1 0.00 0.00 1.53; C2 -1.18 1.88 2.09; H3 -0.46 2.48 2.67; H4 -1.86 1.39 2.81; H5 -1.86 2.67 1.64; C6 0.23 -0.84 3.76; H7 -0.64 -1.11 4.36; C8 0.85 0.44 3.73; H9 0.54 1.31 4.30; C10 1.93 0.38 2.82; H11 2.61 1.20 2.57; C12 1.98 -0.94 2.26; H13 2.86 -1.37 1.75; C14 0.94 -1.70 2.89; H15 0.74 -2.75 2.72; C16 -4.13 -0.96 2.15; H17 -4.49 0.05 2.32; C18 -2.77 -1.31 1.81; H19 -1.98 -0.61 2.13; C20 -2.66 -2.74 1.97; H21 -1.72 -3.29 2.03; C22 -3.92 -3.24 2.34; H23 -4.17 -4.29 2.50; C24 -4.82 -2.15 2.46; H25 -5.86 -2.21 2.76; Si(s) -0.01 0.11 -0.94; Ti(s) -2.45 -0.75 -0.66; Ti(s) -1.25 2.18 -0.23; Ti(s) 2.24 -1.17 -0.32; Si(s) -0.15 -2.14 -0.06; Ti(s) -2.10 -3.82 -0.31"}}, "notes": ["Whatever has over nine atoms other than H is in a wider cell than the rest. Each energy is taken against its own cell's clean slab."], "run_times": ["a search for a fragment's poses with the learned potential PET-MAD (153 atoms): 1,215 s on 16 vCPUs (AMD EPYC).", "a search for a step's saddles with the learned potential PET-MAD (153 atoms): 1,531 s on 16 vCPUs (AMD EPYC).", "rev-vdW-DF2 search for a saddle and its ends in our DFT code, with the learned potential PET-MAD choosing the steps, 2 runs (153 atoms): 1,425 to 2,418 s each on 16 vCPUs (AMD EPYC, Intel Xeon).", "rev-vdW-DF2 relaxation of a slab in our DFT code (128 atoms): 98 s on 16 vCPUs (AMD EPYC).", "rev-vdW-DF2 single point on a slab in our DFT code, with a search for lower electronic states, 3 runs (128 to 153 atoms): 214 to 535 s each on 16 vCPUs (AMD EPYC, Intel Xeon).", "r²SCAN+rVV10 single point on a slab in our DFT code, with a search for lower electronic states, 2 runs (128 to 153 atoms): 248 to 253 s each on 16 vCPUs (Intel Xeon).", "optB88-vdW single point on a slab in our DFT code, with a search for lower electronic states, 2 runs (128 to 153 atoms): 58 to 227 s each on 16 vCPUs (AMD EPYC, Intel Xeon).", "RPBE single point on a slab in our DFT code, with a search for lower electronic states, 2 runs (128 to 153 atoms): 49 to 97 s each on 16 vCPUs (AMD EPYC, Intel Xeon).", "searches for saddles and their ends with a learned potential, and not DFT (153 atoms): 32 s on one shared H100.", "rev-vdW-DF2 force constants of an adsorbate by finite differences in our DFT code, 5 runs (153 atoms): 1,046 to 2,184 s each on 16 vCPUs (AMD EPYC, Intel Xeon)."]}